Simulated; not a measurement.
{"formula": "Li2EuSi", "space_group": "Pmmn", "property": "relaxed structure and formation energy", "method": {"name": "r²SCAN", "program": "dft", "known_error": "On alloys and other crystals with few anions or none in our tests, it missed measured formation enthalpies by 0.05 eV per atom and volumes by 1.5% on average. Its competing phases and elements may have used any of our builds. Put on one zero, their energies agreed within 0.13 meV per atom in nine of ten, but about one magnetic run in fifty ended in another state."}, "notes": ["A learned potential took the relaxation's first steps, and DFT finished it. No distortion of lower symmetry was looked for, except any that an order of spins or orbitals brings, so the crystal may be unstable against one.", "The hull is built from a list of measured and predicted phases of these elements, in the same method. Most of those were relaxed by a learned potential and then loosely by DFT, which in a few left the potential's cell as it was.", "The states at the Fermi level are averaged over about 0.1 eV.", "r²SCAN puts Eu's filled 4f levels too high, which narrows the gap of a compound of divalent Eu or closes it, and its volume can be 5% too small.", "r²SCAN can choose the wrong magnetic order in a metal."], "caution": "Some of these results are doubtful; see the notes after them.", "structure": {"origin_choice": 2, "cell": {"a": 4.586, "b": 5.906, "c": 6.422}, "sites": [["Li", "4e", 0.25, 0.0275, 0.0978], ["Eu", "2a", 0.25, 0.25, 0.5727], ["Si", "2b", 0.25, 0.75, 0.7683]], "relaxed_in": "r²SCAN", "before_relaxation": {"source": "a calculated one from the Alexandria database", "space_group": "Pmmn", "origin_choice": 2, "cell": {"a": 4.564, "b": 5.903, "c": 6.422}, "sites": [["Li", "4e", 0.25, 0.0273, 0.0981], ["Eu", "2a", 0.25, 0.25, 0.5741], ["Si", "2b", 0.25, 0.75, 0.7683]]}}, "values": {"formation_energy_eV_per_atom": -0.363, "energy_above_hull_meV_per_atom": 0, "cohesive_energy_eV_per_atom": 2.86, "band_gap_eV": 0.0, "states_at_fermi_level_per_eV_per_atom": 0.42, "unenhanced_sommerfeld_coefficient_mJ_per_K2_per_mol_of_atoms": 0.98, "density_g_per_cm3": 3.7, "volume_Å3_per_atom": 21.74, "magnetic_order": "ferromagnetic", "kind_of_order_is_decided_in_this_method": true, "net_moment_μB_per_formula_unit": 7.01, "dimensions_of_bonding": 3, "is_polar": false, "nearest_neighbours_Å": {"Li–Li": 2.63, "Li–Si": 2.68, "Eu–Si": 3.17}, "neighbours": {"Li": "4 Li (3 at 2.63 and 1 at 3.28 Å), 3 Si (1 at 2.68 and 2 at 2.78 Å) and 4 Eu (1 at 3.32, 2 at 3.52 and 1 at 3.62 Å)", "Eu": "4 Si (2 at 3.17 and 2 at 3.21 Å), 8 Li (2 at 3.32, 4 at 3.52 and 2 at 3.62 Å) and 4 Eu at 3.85 Å", "Si": "6 Li (2 at 2.68 and 4 at 2.78 Å) and 4 Eu (2 at 3.17 and 2 at 3.21 Å)"}, "lowest_mixture_of_other_formulas": [{"formula": "Li21Si5", "space_group": "F-43m", "share_of_atoms": 0.52, "formation_energy_eV_per_atom": -0.239, "structure_is_from": "the Materials Project"}, {"formula": "Eu5Si3", "space_group": "I4/mcm", "share_of_atoms": 0.4, "formation_energy_eV_per_atom": -0.587, "structure_is_from": "the Materials Project"}, {"formula": "Li", "share_of_atoms": 0.08}], "energy_above_that_mixture_meV_per_atom": -4}, "notes_on_the_results": {"notes": ["The formation energy is relative to bcc Li, distorted bcc Eu (antiferromagnetic in r²SCAN) and diamond Si.", "Learned potentials relaxed some other structures of this formula and put them higher, and DFT didn't calculate them, so one may still be lower. The nearest is in space group Fm-3m, and is estimated to lie about 35 meV per atom higher.", "The relaxed crystal is itself among the listed phases, one from Alexandria."]}, "run_times": {"relaxation_and_ground_state": ["The learned potential PET-OMat, first guess at the structure, which DFT may not use (8 atoms): 6 s on 4 vCPUs (AMD EPYC).", "r²SCAN single point, 9 runs (8 atoms, spin-polarised): from 16 s (54 k-points) to 41 s (378 k-points, light settings) on 4 vCPUs (Intel Xeon), summing to 4.0 min.", "r²SCAN single point, 13 runs (spin-polarised): from 8 s (16 atoms, 140 k-points, light settings) to 82 s (32 atoms, 144 k-points) on 16 vCPUs (Intel Xeon), summing to 5.2 min.", "r²SCAN relaxation, 2 runs (spin-polarised, 5 steps): 20 s (8 atoms, 240 k-points) and 76 s (32 atoms, 60 k-points) on 16 vCPUs (Intel Xeon).", "r²SCAN single point with band energies (8 atoms, 576 k-points, bands at 220 k-points, spin-polarised): 87 s on 16 vCPUs (Intel Xeon).", "Together these used 2.5 vCPU-hours."]}}